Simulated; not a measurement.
{"formula": "Zr5Fe4Pd", "space_group": "P4/mmm", "property": "relaxed structure and formation energy", "method": {"name": "r²SCAN", "program": "dft", "known_error": "On magnetic metals in our tests, it missed measured formation enthalpies by 0.08 eV per atom and volumes by 2% on average. Its competing phases and elements may have used any of our builds. Put on one zero, their energies agreed within 0.13 meV per atom in nine of ten, but about one magnetic run in fifty ended in another state."}, "notes": ["A learned potential took the relaxation's first steps, and DFT finished it. No distortion of lower symmetry was looked for, except any that an order of spins or orbitals brings, so the crystal may be unstable against one.", "The hull is built from a list of measured and predicted phases of these elements, in the same method. Most of those were relaxed by a learned potential and then loosely by DFT, which in a few left the potential's cell as it was.", "In our tests the cohesive energies of 22 transition metals missed by 0.4 eV per atom on average, and a compound carries its elements' errors in proportion.", "The states at the Fermi level are averaged over about 0.1 eV.", "A label such as Zr1 counts that element's sites, in the structure's order.", "The formation energy is relative to ω-Zr (lower in r²SCAN than its usual form), ferromagnetic bcc Fe and fcc Pd (ferromagnetic in r²SCAN, unlike the real metal; the moments lower that metal by about 10 meV per Pd atom).", "Our list of phases has no other structure of this formula, so none was compared.", "r²SCAN puts the magnetic metals Cr, Fe and Co too low in energy beside many of their compounds, so one that has been made can seem unstable, most of all where that element is among its competing phases. In our tests, the formation energies of CoSb, Co₂P, Zr₂Co, HfCo₂, FeGe, FeSi and Cr₃Si lay about 0.1 to 0.2 eV per atom above measured ones, but those of Pt's alloys with Cr or Fe (CrPt₃, FePt, FePt₃ and Fe₃Pt) lay about as far below.", "r²SCAN can give a metal moments that are too large, or that the real one lacks, and can choose the wrong order."], "caution": "Some of these results are doubtful; see the notes after them.", "structure": {"cell": {"a": 3.23, "c": 16.358}, "sites": [["Zr", "1a", 0, 0, 0], ["Zr", "2g", 0, 0, 0.1971], ["Zr", "2g", 0, 0, 0.3906], ["Fe", "2h", 0.5, 0.5, 0.0983], ["Fe", "2h", 0.5, 0.5, 0.2986], ["Pd", "1d", 0.5, 0.5, 0.5]], "relaxed_in": "r²SCAN", "before_relaxation": {"source": "a calculated one from the Alexandria database", "space_group": "P4/mmm", "cell": {"a": 3.171, "c": 16.511}, "sites": [["Zr", "1a", 0, 0, 0], ["Zr", "2g", 0, 0, 0.1932], ["Zr", "2g", 0, 0, 0.386], ["Fe", "2h", 0.5, 0.5, 0.0961], ["Fe", "2h", 0.5, 0.5, 0.2906], ["Pd", "1d", 0.5, 0.5, 0.5]]}}, "values": {"formation_energy_eV_per_atom": -0.163, "energy_above_hull_meV_per_atom": 103, "cohesive_energy_eV_per_atom": 5.28, "band_gap_eV": 0.0, "states_at_fermi_level_per_eV_per_atom": 0.78, "unenhanced_sommerfeld_coefficient_mJ_per_K2_per_mol_of_atoms": 1.83, "density_g_per_cm3": 7.65, "volume_Å3_per_atom": 17.06, "magnetic_order": "antiferromagnetic", "kind_of_order_is_decided_in_this_method": false, "net_moment_μB_per_formula_unit": 0.0, "dimensions_of_bonding": 3, "is_polar": false, "nearest_neighbours_Å": {"Zr–Fe": 2.74, "Zr–Pd": 2.9}, "neighbours": {"Zr1": "8 Fe at 2.79 Å and 6 Zr (2 at 3.22 and 4 at 3.23 Å)", "Zr2": "8 Fe (4 at 2.80 and 4 at 2.82 Å) and 6 Zr (1 at 3.17, 1 at 3.22 and 4 at 3.23 Å)", "Zr3": "4 Fe at 2.74 Å, 4 Pd at 2.90 Å and 6 Zr (1 at 3.17, 4 at 3.23 and 1 at 3.58 Å)", "Fe1": "8 Zr (4 at 2.79 and 4 at 2.80 Å) and 6 Fe (1 at 3.22, 4 at 3.23 and 1 at 3.28 Å)", "Fe2": "8 Zr (4 at 2.74 and 4 at 2.82 Å), 5 Fe (4 at 3.23 and 1 at 3.28 Å) and 1 Pd at 3.29 Å", "Pd": "8 Zr at 2.90 Å, 4 Pd at 3.23 Å and 2 Fe at 3.29 Å"}, "lowest_mixture_of_other_formulas": [{"formula": "ZrFe2", "space_group": "Fd-3m", "share_of_atoms": 0.6, "formation_energy_eV_per_atom": -0.199, "structure_is_from": "the Materials Project"}, {"formula": "Zr2Pd", "space_group": "I4/mmm", "share_of_atoms": 0.3, "formation_energy_eV_per_atom": -0.49, "structure_is_from": "the Materials Project"}, {"formula": "Zr", "share_of_atoms": 0.1}], "energy_above_that_mixture_meV_per_atom": 103}, "notes_on_the_results": {"notes": ["The magnetic order is undecided, since the lowest states are too close to rank with confidence."]}, "run_times": {"relaxation_and_ground_state": ["The learned potential PET-OMat, first guess at the structure, which DFT may not use (10 atoms): 8 s on 4 vCPUs (AMD EPYC).", "r²SCAN single point, 3 runs (10 atoms, spin-polarised): from 30 s (50 k-points) to 66 s (288 k-points, light settings) on 4 vCPUs (AMD EPYC), summing to 2.5 min.", "r²SCAN relaxation, 5 runs (spin-polarised): from 22 s (10 atoms, 288 k-points, 8 steps) to 97 s (20 atoms, 256 k-points, 5 steps) on 16 vCPUs (AMD EPYC), summing to 3.9 min.", "r²SCAN single point, 13 runs (10 atoms): from 17 s (288 k-points, light settings) to 48 s (512 k-points, spin-polarised) on 4 vCPUs (AMD EPYC), summing to 6.5 min.", "r²SCAN single point, 25 runs (spin-polarised): from 13 s (20 atoms, 144 k-points, light settings) to 81 s (20 atoms, 256 k-points) on 16 vCPUs (AMD EPYC), summing to 11 min.", "r²SCAN single point with band energies (20 atoms, 256 k-points, bands at 113 k-points, spin-polarised): 69 s on 16 vCPUs (AMD EPYC).", "Together these used 5.0 vCPU-hours."]}}